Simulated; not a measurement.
{"formula": "TlCl", "space_group": "Pm-3m", "property": "the optical frequencies, with the atoms that move in each", "method": {"name": "lattice dynamics at Γ, starting from the crystal as relaxed in HSE06+D3", "program": "our DFT code", "run_in": "HSE06+D3", "as_run": ["Our DFT code calculated the vibrations at Γ by perturbation theory in HSE06+D3, for the relaxed crystal."], "in_general": "The harmonic frequencies at the zone centre of the primitive cell are calculated in the ground state's own method and magnetic order, for a metal or an insulator. They leave out the longitudinal shift, anharmonicity and the rest of the zone, so they can't show that a crystal is stable. Against 15 or more crystals' measurements, r²SCAN's and HSE06's highest frequency was typically 2 or 3% off, more if soft. Our DFT code gives the force constants, or VASP the forces on displaced atoms, from which our own scripts take them. The scripts impose the crystal's symmetry and the acoustic sum rule, and find the modes."}, "notes": ["Our DFT code calculated the vibrations at Γ by perturbation theory in HSE06+D3, for the relaxed crystal."], "caution": "Some of these results are doubtful; see the notes after them.", "values": {"lowest_optical_vibration_at_Γ_in_cm⁻¹": 56, "highest_vibration_at_Γ_without_the_longitudinal_shift_in_cm⁻¹": 56}, "structure": {"cell": {"a": 3.794}, "sites": [["Tl", "1a", 0, 0, 0], ["Cl", "1b", 0.5, 0.5, 0.5]], "relaxed_in": "HSE06+D3", "starting_structure": "a measured one from the Crystallography Open Database"}, "notes_on_the_results": {"notes": ["Optical vibrations at Γ in cm⁻¹: 56 (×3). Its kinetic energy is 85% Cl and 15% Tl. In a polar crystal these are the transverse frequencies.", "Each element's frequency in cm⁻¹, if one of its atoms moved in every primitive cell, all in step, with the other atoms held, as a root mean square over sites and directions: Tl 21 and Cl 51. That leaves out the forces between an atom and its own copies, the nearest 3.8 Å away, so an atom that moved alone could be far faster. The root mean square of all the frequencies at Γ, with the three acoustic ones as zero, is 39 cm⁻¹."], "on_the_method": {"caveats": ["D3's coefficients change steeply with this crystal's size, which may have given it a false cell, energy, modulus or magnetic order."]}}, "run_times": {"this_calculation": ["Our DFT code, HSE06+D3 DFPT Γ-point phonons with their ground state (2 atoms, 256 k-points): 20 s on 16 vCPUs (Intel Xeon)."]}}